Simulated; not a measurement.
{"formula": "Li5ReO6", "space_group": "C2/m", "property": "point defect", "of": {"defect": "Zn on Li's site", "site": ["Li", "4g", 0, 0.3233, 0]}, "method": {"name": "HSE06 supercell at one k-point, with the atoms held where r²SCAN left them after a search in PBEsol, and corrected for its size", "program": "VASP 6.6.1, with our DFT code for the band gap and the permittivities, and pydefect 0.10.1 for the correction"}, "notes": ["Charges from +1 to −1 were calculated, in a supercell of 96 atoms whose images lie 10.0 Å apart. There, at one mean-value k-point, away from Γ, VASP relaxed twelve defect structures with PBEsol, and then, with r²SCAN, the best at each charge that the defect held. A relaxation stops, often at its first step in the second functional, once it is predicted to gain under 4 meV more in the first or 8 meV in the second, and that gain is counted. One that runs out of steps may have up to 50 meV left. The size correction (after Kumagai and Oba) uses a static permittivity of 18 to 25 by axis. Of three sites it is on the one that is lowest at a charge of +1, by 0.09 and 0.17 eV in PBEsol. Its other charges were started only there, and on another site its levels may differ.", "The remaining notes are on the crystal's structure and ground state.", "The gap in r²SCAN is typically 20 to 30% too narrow, by our tests."], "caution": "Some of these results are doubtful; see the notes after them.", "values": {"stable_charges": null, "transition_levels": null}, "structure": {"cell": {"a": 5.029, "b": 8.676, "c": 4.997, "beta": 110.03}, "sites": [["Li", "2a", 0, 0, 0], ["Li", "4g", 0, 0.3233, 0], ["Li", "4h", 0, 0.1663, 0.5], ["Re", "2d", 0, 0.5, 0.5], ["O", "4i", 0.2717, 0, 0.7266], ["O", "8j", 0.2304, 0.3468, 0.734]], "relaxed_in": "r²SCAN", "starting_structure": "a measured one from the Crystallography Open Database"}, "ground_state": {"method": "r²SCAN", "program": "our DFT code", "energy_above_hull_meV_per_atom": 0, "magnetic_order": "none"}, "notes_on_the_results": {"notes": ["VASP then ran HSE06 on three of the defect's structures and on the perfect cell, with the atoms held. Those are the states that were stable in r²SCAN or might become so, and the hybrid hasn't tested any other charge. The valence-band top is the perfect cell's highest level, moved by r²SCAN's step from its k-point to the true top, and the gap of 3.6 eV is HSE06's by our DFT code. These values leave out spin–orbit coupling, which narrows the ground state's gap by 0.08 eV.", "Its levels in HSE06 aren't settled, since not every run finished soundly.", "Counting from the valence-band top, the study from r²SCAN's energies, in the same gap, has (+1/0) at 2.66 eV. That study's energy at a charge of 0 isn't plain r²SCAN's, whose self-interaction tends to spread a carrier. The trapped electron's energy is taken from its orbital, as calculated in the same structure without that carrier.", "These further numbers aren't settled. By HSE06's own states, at +1 and 0, (+1/0) lies 0.60 eV below the conduction-band bottom."], "on_the_method": {"known_error": "Twenty donors' levels were 0.13 eV from measured ones on average, but the eight deeper than 0.1 eV were 0.3 off and the worst 1.2."}}, "run_times": {"this_property": ["Our DFT code, r²SCAN single point (12 atoms, 100 k-points): 5 s on 4 vCPUs (AMD EPYC).", "Our DFT code, HSE06 single point with band energies (12 atoms, 100 k-points, bands at 6 k-points): 57 s on 16 vCPUs (Intel Xeon).", "Our DFT code, r²SCAN single point with band energies (12 atoms, 6×6×6 k-mesh, bands at 4 k-points): 5 s on 4 vCPUs (AMD EPYC).", "Our DFT code, r²SCAN DFPT Γ-point phonons, permittivity and Born charges with their ground state (12 atoms, 135 k-points, further k-points of its own for the field's response): 17 s on 16 vCPUs (AMD EPYC).", "pydefect, finite-size charge corrections, 18 runs: 2 to 3 s each on 4 vCPUs (AMD EPYC), summing to 46 s.", "Its runs, timed or not, include those on the perfect crystal, and the semilocal search for the defect's structures."]}}